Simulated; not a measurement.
{"formula": "Y2Ni3PtGe4", "space_group": "P-4m2", "property": "magnetic moments under pressure", "method": {"name": "r²SCAN, from cells of slightly less and more volume with the shape and atoms relaxed, at 0 K", "program": "dft", "known_error": "In our tests of r²SCAN on three strongly magnetic metals, the net moment's fall with pressure was within 12% of the measured one in two of them, but three times too small in YFe₂, and in 29 crystals whose d ln m/d ln V was 1 or more, another meta-GGA found no magnetic order in half, and typically differed by a factor of two in the rest."}, "notes": ["The values leave out spin–orbit coupling.", "The remaining notes are on the crystal's structure and ground state.", "r²SCAN can give a metal moments that are too large, or that the real one lacks, and can choose the wrong order."], "caution": "Some of these results are doubtful; see the notes after them.", "values": {"log_moment_slope_with_log_volume": 1.82, "hydrostatic_bulk_modulus_GPa": 137}, "structure": {"cell": {"a": 4.068, "c": 9.845}, "sites": [["Y", "2g", 0, 0.5, 0.2558], ["Ni", "1a", 0, 0, 0], ["Ni", "2g", 0, 0.5, 0.6206], ["Pt", "1b", 0.5, 0.5, 0], ["Ge", "1c", 0.5, 0.5, 0.5], ["Ge", "1d", 0, 0, 0.5], ["Ge", "2g", 0, 0.5, 0.855]], "relaxed_in": "r²SCAN", "starting_structure": "a calculated one from the Alexandria database"}, "ground_state": {"method": "r²SCAN", "program": "dft", "energy_above_hull_meV_per_atom": 3, "magnetic_order": "ferromagnetic", "kind_of_order_is_decided_in_this_method": false}, "notes_on_the_results": {"notes": ["With 2% less and more volume (steps of 0.02 in ln V), and the shape and atoms relaxed, in the same magnetic order, the pressure changes by +2.86 and −2.61 GPa, which is a bulk modulus of 137 GPa. Each 1% of volume changes a by 0.38% and c by 0.25%.", "The integral of the spin density's size, which is 0.09 μB per atom, changes by −3.74% when squeezed and by +3.55% when stretched, so d ln m/d ln V is 1.82. The net moment changes by −0.031 and +0.029 μB per formula unit.", "Its elastic constants didn't settle whether the structure is mechanically stable, and these results are for it with its symmetry kept.", "The remaining notes are on the crystal's structure and ground state.", "The magnetic order is undecided, since the lowest states are too close to rank with confidence."]}, "run_times": {"this_property": ["r²SCAN relaxation in a fixed cell, 5 runs (10 atoms, 576 k-points, spin-polarised): from 30 s (2 steps) to 61 s (4 steps) on 16 vCPUs, summing to 3.8 min."]}}